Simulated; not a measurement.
{"formula": "BaCaAu", "space_group": "P2_1/c", "property": "plasma frequency and Fermi velocity", "method": {"name": "r²SCAN", "program": "The DFT code and BoltzTraP2 26.3.1", "known_error": "In our tests on 28 metals, its plasma frequencies missed the measured ones by 13% in the median and were mostly too high, most of all in the magnets Fe and FeSn, at 1.7 and 2.6 times the measured."}, "notes": ["BoltzTraP2 interpolated the bands from 364 irreducible k-points. The sums over the Fermi surface are at 300 K, without spin–orbit coupling. The plasma frequency is Drude's, unscreened. All electrons are taken to have one mean free path λ, which isn't calculated. Correlations that make electrons heavier are left out."], "caution": "The crystal's structure or ground state is in some doubt; see the notes after the results.", "values": {"plasma_frequency_eV": 2.27, "rms_fermi_velocity_1e5_m_per_s": 3.27, "resistivity_times_mean_free_path_1e-16_ohm_m2": 32.8, "lowest_plasma_frequency_eV": 2.12, "highest_plasma_frequency_eV": 2.54, "resistivity_times_mean_free_path_along_best_axis_1e-16_ohm_m2": 26.4, "resistivity_times_mean_free_path_along_worst_axis_1e-16_ohm_m2": 37.3}, "structure": {"cell": {"a": 9.049, "b": 6.573, "c": 8.67, "beta": 114.48}, "sites": [["Ba", "4e", 0.1492, 0.103, 0.3711], ["Ca", "4e", 0.4228, 0.6438, 0.6331], ["Au", "4e", 0.2518, 0.5646, 0.265]], "relaxed_in": "r²SCAN", "starting_structure": "a calculated one from the Alexandria database"}, "ground_state": {"method": "r²SCAN", "program": "dft", "energy_above_hull_meV_per_atom": 46, "magnetic_order": "none"}, "notes_on_the_results": {"notes": ["The plasma frequency is 2.54 eV at 10° from [10−1], 2.13 at 13° from [101] and 2.12 along b, with a root mean square of 2.27. On their own k-mesh, these sums have 0.72 states per eV and atom at the Fermi level.", "The resistivity times λ is 26.4 × 10⁻¹⁶ Ω m² at 12° from [10−1], 37.0 at 15° from [101] and 37.3 along b, with a harmonic mean of 32.8.", "The remaining notes are on the crystal's structure and ground state.", "Another structure of this formula, one built by analogy with a form of SrCaAu, in space group Pbca, lies 35 meV per atom below the crystal."]}, "run_times": {"this_property": ["r²SCAN single point with band energies, 5 runs (12 atoms, 100 k-points): from 19 s (bands at 53 k-points) to 50 s (bands at 320 k-points) on 16 vCPUs (Intel Xeon), summing to 2.7 min.", "BoltzTraP2, band interpolation and Boltzmann transport, 3 runs (12 atoms, 8 bands): from 2 s (53 irreducible k-points) to 3 s (364 irreducible k-points) on 4 vCPUs (Intel Xeon), summing to 8 s.", "Together these used 43 vCPU-minutes."]}}